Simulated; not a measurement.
{"material": "amorphous Be₂Tm₂O₅ on GaN", "family": "amorphous insulators on GaN and silicon carbide", "design": {"channel": "GaN", "host": "Tm", "guest": "Be", "share": 0.5, "nitrogen": 0}, "what": "one periodic stack of amorphous Be₂Tm₂O₅ and GaN(0001), with two interfaces", "formula": "Be28Ga120Tm28H18N120O79", "method": "Quenched from the melt with the learned potential PET-MAD, and partly relaxed in r²SCAN (our DFT code) with the channel's inner planes held. The barriers use this stack's line-up, HSE06 edges for the channel, and dielectric-dependent PBE0 edges for the vibrating glass. The channel is two mirrored halves, whose backs are capped with hydrogen and face each other across a gap.", "check_against_measurements": {"summary": "Barriers for holes were compared with 18 photoemission values from three groups, mostly of simple oxides on GaN. A change of insulator within one group's values was 0.63 eV off, against 1.03 eV for predicting no change, but among the metal oxides alone it was hardly better than predicting no change. Barriers for electrons failed the same check (1.6 eV off, no better than no change), and oxynitrides, the interface's own dipole and the other properties are unchecked.", "properties": {"barrier for holes": {"bar": "missed, with an error in a change of 0.63 eV, where 0.5 was allowed and predicting no change gives 1.03", "least_change_taken_as_resolved": "0.65 eV"}}, "failed": {"barrier for electrons": "an error in a change of 1.63 eV, against a bar of 0.50 and 1.60 for predicting no change"}}, "known_limit": "Against 12 measured cases on GaN and SiC, ten of this method's conduction edges were within about 0.8 eV, as often high as low. MgO's was about 3 eV too low, and that of an oxide of Al and Ti 1.5 eV too high. So a change in the barrier for electrons between insulators was no better than predicting none. Where our DFT code holds a lanthanide's 4f shell in the core, it uses pslibrary's PAW files with an added f projector. That projector was set by agreement with VASP, so a repeat in VASP isn't wholly independent.", "caveats": ["The learned potential treated Tm as Lu. DFT has Tm with its 4f shell in the core, so the edges leave out any 4f levels.", "By our own rule, a cell is partly crystallised if its cations' strongest Bragg peak is over half a perfect crystal's. Glassy ones have 0.15 to 0.4 of it, and some lie between.", "The hybrid's gaps of these glasses can miss those of real films by about 2 eV either way. Silica's is 9.9 eV against a measured 8.9 (Afanas'ev and Stesmans, 2000), and MgO's barriers on GaN are 2.3 eV for holes and 0.1 for electrons, against a measured 1.2 and 2.8 (Supardan and colleagues, 2019)."], "quench_ps": 14.4, "partly_crystallised": false, "strongest_bragg_peak_of_the_cations": 0.151, "barriers_ev": {"electrons": 1.761, "holes": 1.499}, "r2scan_gap_at_one_k_point_ev": 2.429, "largest_force_left_ev_angstrom": 0.085, "structure_from_learned_potential": {"lattice_angstrom": [[9.567, 5.524, 0.0], [-9.567, 5.524, 0.0], [0.0, 0.0, 44.788]], "sites_fractional": [["Ga", 0.9934, 0.4962, 0.6224], ["Ga", 0.1633, 0.8334, 0.6242], ["Ga", 0.9992, 0.9984, 0.627], ["Ga", 0.1593, 0.3316, 0.6267], ["Ga", 0.3246, 0.6665, 0.6267], ["Ga", 0.3241, 0.1577, 0.6243], ["Ga", 0.4959, 0.5077, 0.6258], ["Ga", 0.663, 0.8324, 0.629], ["Ga", 0.4959, 0.9995, 0.6289], ["Ga", 0.6696, 0.3355, 0.6271], ["Ga", 0.8331, 0.6655, 0.6259], ["Ga", 0.8271, 0.1634, 0.625], ["N", 0.1616, 0.6655, 0.6109], ["N", 0.3334, 0.9977, 0.6109], ["N", 0.1615, 0.1673, 0.612], ["N", 0.3261, 0.5003, 0.6124], ["N", 0.4963, 0.8305, 0.6138], ["N", 0.4962, 0.3343, 0.6149], ["N", 0.6661, 0.6689, 0.6127], ["N", 0.83, 0.9956, 0.6131], ["N", 0.6603, 0.1664, 0.612], ["N", 0.8285, 0.4995, 0.6104], ["N", 0.9968, 0.8326, 0.6111], ["N", 0.9943, 0.3285, 0.6107], ["Ga", 0.1667, 0.667, 0.5677], ["Ga", 0.3344, 0.9996, 0.5679], ["Ga", 0.1654, 0.1667, 0.5684], ["Ga", 0.332, 0.5, 0.5686], ["Ga", 0.5, 0.8333, 0.5695], ["Ga", 0.5002, 0.3337, 0.5693], ["Ga", 0.6671, 0.6678, 0.5688], ["Ga", 0.8328, 0.9987, 0.569], ["Ga", 0.6653, 0.1665, 0.5687], ["Ga", 0.8322, 0.4999, 0.5676], ["Ga", 0.9995, 0.8333, 0.5681], ["Ga", 0.9994, 0.3321, 0.5677], ["N", 0.0, 0.5, 0.5542], ["N", 0.1667, 0.8333, 0.5542], ["N", 0.0, 0.0, 0.5542], ["N", 0.1667, 0.3333, 0.5542], ["N", 0.3333, 0.6667, 0.5542], ["N", 0.3333, 0.1667, 0.5542], ["N", 0.5, 0.5, 0.5542], ["N", 0.6667, 0.8333, 0.5542], ["N", 0.5, 0.0, 0.5542], ["N", 0.6667, 0.3333, 0.5542], ["N", 0.8333, 0.6667, 0.5542], ["N", 0.8333, 0.1667, 0.5542], ["Ga", 0.0, 0.5, 0.5105], ["Ga", 0.1667, 0.8333, 0.5105], ["Ga", 0.0, 0.0, 0.5105], ["Ga", 0.1667, 0.3333, 0.5105], ["Ga", 0.3333, 0.6667, 0.5105], ["Ga", 0.3333, 0.1667, 0.5105], ["Ga", 0.5, 0.5, 0.5105], ["Ga", 0.6667, 0.8333, 0.5105], ["Ga", 0.5, 0.0, 0.5105], ["Ga", 0.6667, 0.3333, 0.5105], ["Ga", 0.8333, 0.6667, 0.5105], ["Ga", 0.8333, 0.1667, 0.5105], ["N", 0.1667, 0.6667, 0.4962], ["N", 0.3333, 1.0, 0.4962], ["N", 0.1667, 0.1667, 0.4962], ["N", 0.3333, 0.5, 0.4962], ["N", 0.5, 0.8333, 0.4962], ["N", 0.5, 0.3333, 0.4962], ["N", 0.6667, 0.6667, 0.4962], ["N", 0.8333, 1.0, 0.4962], ["N", 0.6667, 0.1667, 0.4962], ["N", 0.8333, 0.5, 0.4962], ["N", 0.0, 0.8333, 0.4962], ["N", 1.0, 0.3333, 0.4962], ["Ga", 0.1667, 0.6667, 0.4525], ["Ga", 0.3333, 1.0, 0.4525], ["Ga", 0.1667, 0.1667, 0.4525], ["Ga", 0.3333, 0.5, 0.4525], ["Ga", 0.5, 0.8333, 0.4525], ["Ga", 0.5, 0.3333, 0.4525], ["Ga", 0.6667, 0.6667, 0.4525], ["Ga", 0.8333, 1.0, 0.4525], ["Ga", 0.6667, 0.1667, 0.4525], ["Ga", 0.8333, 0.5, 0.4525], ["Ga", 0.0, 0.8333, 0.4525], ["Ga", 1.0, 0.3333, 0.4525], ["N", 0.0, 0.5, 0.4382], ["N", 0.1667, 0.8333, 0.4382], ["N", 0.0, 0.0, 0.4382], ["N", 0.1667, 0.3333, 0.4382], ["N", 0.3333, 0.6667, 0.4382], ["N", 0.3333, 0.1667, 0.4382], ["N", 0.5, 0.5, 0.4382], ["N", 0.6667, 0.8333, 0.4382], ["N", 0.5, 0.0, 0.4382], ["N", 0.6667, 0.3333, 0.4382], ["N", 0.8333, 0.6667, 0.4382], ["N", 0.8333, 0.1667, 0.4382], ["Ga", 0.0, 0.5, 0.3945], ["Ga", 0.1667, 0.8333, 0.3945], ["Ga", 0.0, 0.0, 0.3945], ["Ga", 0.1667, 0.3333, 0.3945], ["Ga", 0.3333, 0.6667, 0.3945], ["Ga", 0.3333, 0.1667, 0.3945], ["Ga", 0.5, 0.5, 0.3945], ["Ga", 0.6667, 0.8333, 0.3945], ["Ga", 0.5, 0.0, 0.3945], ["Ga", 0.6667, 0.3333, 0.3945], ["Ga", 0.8333, 0.6667, 0.3945], ["Ga", 0.8333, 0.1667, 0.3945], ["N", 0.1667, 0.6667, 0.3802], ["N", 0.3333, 1.0, 0.3802], ["N", 0.1667, 0.1667, 0.3802], ["N", 0.3333, 0.5, 0.3802], ["N", 0.5, 0.8333, 0.3802], ["N", 0.5, 0.3333, 0.3802], ["N", 0.6667, 0.6667, 0.3802], ["N", 0.8333, 1.0, 0.3802], ["N", 0.6667, 0.1667, 0.3802], ["N", 0.8333, 0.5, 0.3802], ["N", 0.0, 0.8333, 0.3802], ["N", 1.0, 0.3333, 0.3802], ["H", 0.3333, 1.0, 0.3574], ["H", 0.1667, 0.1667, 0.3574], ["H", 0.3333, 0.5, 0.3574], ["H", 0.5, 0.8333, 0.3574], ["H", 0.6667, 0.6667, 0.3574], ["H", 0.6667, 0.1667, 0.3574], ["H", 0.8333, 0.5, 0.3574], ["H", 0.0, 0.8333, 0.3574], ["H", 1.0, 0.3333, 0.3574], ["Ga", 0.006, 0.5112, 0.9982], ["Ga", 0.1714, 0.8376, 0.0043], ["Ga", 0.0025, 0.004, 0.0005], ["Ga", 0.1814, 0.3386, 0.9975], ["Ga", 0.3347, 0.6698, 0.0008], ["Ga", 0.3385, 0.1696, 0.0002], ["Ga", 0.5048, 0.5022, 0.0017], ["Ga", 0.6673, 0.8316, 0.9995], ["Ga", 0.5044, 0.0033, 0.9985], ["Ga", 0.6718, 0.3375, 0.9989], ["Ga", 0.8374, 0.6704, 0.0041], ["Ga", 0.8419, 0.1724, 0.9993], ["N", 0.1693, 0.6686, 0.0156], ["N", 0.3412, 0.0056, 0.0146], ["N", 0.1722, 0.1706, 0.0144], ["N", 0.3385, 0.5043, 0.0144], ["N", 0.5028, 0.8374, 0.014], ["N", 0.5054, 0.335, 0.0144], ["N", 0.6686, 0.6688, 0.0154], ["N", 0.8335, 0.0017, 0.0137], ["N", 0.6721, 0.1701, 0.0127], ["N", 0.8365, 0.4997, 0.015], ["N", 0.0042, 0.84, 0.0161], ["N", 0.0111, 0.3418, 0.0114], ["Ga", 0.1665, 0.6657, 0.0586], ["Ga", 0.3355, 0.0016, 0.0583], ["Ga", 0.1676, 0.1676, 0.0578], ["Ga", 0.3333, 0.5, 0.058], ["Ga", 0.5005, 0.8342, 0.0576], ["Ga", 0.5011, 0.3334, 0.058], ["Ga", 0.6664, 0.6672, 0.0587], ["Ga", 0.8331, 0.0001, 0.0576], ["Ga", 0.6673, 0.1671, 0.0572], ["Ga", 0.8337, 0.4988, 0.0582], ["Ga", 0.0005, 0.8349, 0.0591], ["Ga", 0.0023, 0.3351, 0.0566], ["N", 0.0, 0.5, 0.0723], ["N", 0.1667, 0.8333, 0.0723], ["N", 0.0, 0.0, 0.0723], ["N", 0.1667, 0.3333, 0.0723], ["N", 0.3333, 0.6667, 0.0723], ["N", 0.3333, 0.1667, 0.0723], ["N", 0.5, 0.5, 0.0723], ["N", 0.6667, 0.8333, 0.0723], ["N", 0.5, 0.0, 0.0723], ["N", 0.6667, 0.3333, 0.0723], ["N", 0.8333, 0.6667, 0.0723], ["N", 0.8333, 0.1667, 0.0723], ["Ga", 0.0, 0.5, 0.116], ["Ga", 0.1667, 0.8333, 0.116], ["Ga", 0.0, 0.0, 0.116], ["Ga", 0.1667, 0.3333, 0.116], ["Ga", 0.3333, 0.6667, 0.116], ["Ga", 0.3333, 0.1667, 0.116], ["Ga", 0.5, 0.5, 0.116], ["Ga", 0.6667, 0.8333, 0.116], ["Ga", 0.5, 0.0, 0.116], ["Ga", 0.6667, 0.3333, 0.116], ["Ga", 0.8333, 0.6667, 0.116], ["Ga", 0.8333, 0.1667, 0.116], ["N", 0.1667, 0.6667, 0.1303], ["N", 0.3333, 1.0, 0.1303], ["N", 0.1667, 0.1667, 0.1303], ["N", 0.3333, 0.5, 0.1303], ["N", 0.5, 0.8333, 0.1303], ["N", 0.5, 0.3333, 0.1303], ["N", 0.6667, 0.6667, 0.1303], ["N", 0.8333, 1.0, 0.1303], ["N", 0.6667, 0.1667, 0.1303], ["N", 0.8333, 0.5, 0.1303], ["N", 0.0, 0.8333, 0.1303], ["N", 1.0, 0.3333, 0.1303], ["Ga", 0.1667, 0.6667, 0.174], ["Ga", 0.3333, 1.0, 0.174], ["Ga", 0.1667, 0.1667, 0.174], ["Ga", 0.3333, 0.5, 0.174], ["Ga", 0.5, 0.8333, 0.174], ["Ga", 0.5, 0.3333, 0.174], ["Ga", 0.6667, 0.6667, 0.174], ["Ga", 0.8333, 1.0, 0.174], ["Ga", 0.6667, 0.1667, 0.174], ["Ga", 0.8333, 0.5, 0.174], ["Ga", 0.0, 0.8333, 0.174], ["Ga", 1.0, 0.3333, 0.174], ["N", 0.0, 0.5, 0.1883], ["N", 0.1667, 0.8333, 0.1883], ["N", 0.0, 0.0, 0.1883], ["N", 0.1667, 0.3333, 0.1883], ["N", 0.3333, 0.6667, 0.1883], ["N", 0.3333, 0.1667, 0.1883], ["N", 0.5, 0.5, 0.1883], ["N", 0.6667, 0.8333, 0.1883], ["N", 0.5, 0.0, 0.1883], ["N", 0.6667, 0.3333, 0.1883], ["N", 0.8333, 0.6667, 0.1883], ["N", 0.8333, 0.1667, 0.1883], ["Ga", 0.0, 0.5, 0.232], ["Ga", 0.1667, 0.8333, 0.232], ["Ga", 0.0, 0.0, 0.232], ["Ga", 0.1667, 0.3333, 0.232], ["Ga", 0.3333, 0.6667, 0.232], ["Ga", 0.3333, 0.1667, 0.232], ["Ga", 0.5, 0.5, 0.232], ["Ga", 0.6667, 0.8333, 0.232], ["Ga", 0.5, 0.0, 0.232], ["Ga", 0.6667, 0.3333, 0.232], ["Ga", 0.8333, 0.6667, 0.232], ["Ga", 0.8333, 0.1667, 0.232], ["N", 0.1667, 0.6667, 0.2462], ["N", 0.3333, 1.0, 0.2462], ["N", 0.1667, 0.1667, 0.2462], ["N", 0.3333, 0.5, 0.2462], ["N", 0.5, 0.8333, 0.2462], ["N", 0.5, 0.3333, 0.2462], ["N", 0.6667, 0.6667, 0.2462], ["N", 0.8333, 1.0, 0.2462], ["N", 0.6667, 0.1667, 0.2462], ["N", 0.8333, 0.5, 0.2462], ["N", 0.0, 0.8333, 0.2462], ["N", 1.0, 0.3333, 0.2462], ["H", 0.3333, 1.0, 0.269], ["H", 0.1667, 0.1667, 0.269], ["H", 0.3333, 0.5, 0.269], ["H", 0.5, 0.8333, 0.269], ["H", 0.6667, 0.6667, 0.269], ["H", 0.6667, 0.1667, 0.269], ["H", 0.8333, 0.5, 0.269], ["H", 0.0, 0.8333, 0.269], ["H", 1.0, 0.3333, 0.269], ["O", 0.6872, 0.0926, 0.7155], ["O", 0.2776, 0.653, 0.6688], ["O", 0.8075, 0.4872, 0.9005], ["O", 0.6264, 0.8659, 0.7614], ["Tm", 0.4136, 0.7543, 0.8651], ["O", 0.3628, 0.658, 0.74], ["Be", 0.3658, 0.6256, 0.8109], ["O", 0.3363, 0.1439, 0.7568], ["O", 0.9995, 0.5494, 0.9571], ["O", 0.4966, 0.8273, 0.9089], ["O", 0.6214, 0.6214, 0.9004], ["Tm", 0.995, 0.004, 0.8685], ["O", 0.5097, 0.9905, 0.6694], ["O", 0.851, 0.9142, 0.7338], ["O", 0.9797, 0.7644, 0.7437], ["O", 0.3794, 0.885, 0.754], ["O", 0.1336, 0.9169, 0.8628], ["Tm", 0.6939, 0.4146, 0.8576], ["Tm", 0.3156, 0.8209, 0.9328], ["Tm", 0.894, 0.7315, 0.8172], ["O", 0.432, 0.7842, 0.8018], ["Be", 0.8481, 0.5184, 0.6771], ["O", 0.9528, 0.3103, 0.838], ["O", 0.1333, 0.3496, 0.6675], ["O", 0.278, 0.3094, 0.712], ["O", 0.0093, 0.7843, 0.9214], ["O", 0.8515, 0.7781, 0.8639], ["O", 0.2199, 0.7423, 0.8881], ["O", 0.8548, 0.0321, 0.8996], ["Tm", 0.0035, 0.696, 0.8812], ["Be", 0.1751, 0.9934, 0.6782], ["O", 0.0985, 0.4775, 0.7102], ["Be", 0.5208, 0.0557, 0.8546], ["O", 0.0036, 0.3329, 0.9], ["Tm", 0.8241, 0.0839, 0.7485], ["Be", 0.9381, 0.8803, 0.7586], ["O", 0.7678, 0.1219, 0.7937], ["Be", 0.2631, 0.9043, 0.8755], ["Tm", 0.5149, 0.18, 0.9252], ["O", 0.8437, 0.563, 0.7823], ["Be", 0.371, 0.3313, 0.9462], ["Be", 0.223, 0.7561, 0.6807], ["O", 0.6868, 0.5565, 0.8251], ["O", 0.517, 0.3179, 0.7242], ["Be", 0.9167, 0.191, 0.8119], ["O", 0.2257, 0.3374, 0.9562], ["Tm", 0.0393, 0.1979, 0.9316], ["O", 0.6454, 0.8098, 0.9585], ["Be", 0.6892, 0.2159, 0.7892], ["O", 0.0051, 0.2262, 0.7208], ["Tm", 0.4953, 0.6608, 0.6997], ["O", 0.3506, 0.1793, 0.9583], ["Be", 0.1867, 0.0475, 0.745], ["O", 0.665, 0.8171, 0.6716], ["Tm", 0.6797, 0.9021, 0.812], ["O", 0.846, 0.6547, 0.6673], ["Be", 0.5479, 0.5614, 0.8336], ["Tm", 0.1657, 0.4197, 0.7496], ["O", 0.0143, 0.0287, 0.9599], ["O", 0.0962, 0.7727, 0.797], ["Tm", 0.8119, 0.1591, 0.8703], ["O", 0.5928, 0.7213, 0.8485], ["Be", 0.6558, 0.0504, 0.6816], ["O", 0.7988, 0.1454, 0.6653], ["Be", 0.6953, 0.7185, 0.8726], ["O", 0.4518, 0.5515, 0.8058], ["Tm", 0.8673, 0.366, 0.9308], ["Be", 0.4646, 0.802, 0.7652], ["O", 0.5404, 0.1965, 0.8669], ["O", 0.5021, 0.4872, 0.9599], ["O", 0.3294, 0.0052, 0.9057], ["Tm", 0.845, 0.8231, 0.6918], ["Tm", 0.7166, 0.4779, 0.7417], ["O", 0.3314, 0.1446, 0.8159], ["Be", 0.0011, 0.7036, 0.9515], ["O", 0.164, 0.8308, 0.9634], ["O", 0.4465, 0.3436, 0.9122], ["O", 0.3536, 0.5311, 0.8912], ["O", 0.9247, 0.5713, 0.8424], ["Be", 0.0084, 0.6766, 0.7694], ["O", 0.5036, 0.0054, 0.9559], ["Be", 0.135, 0.4962, 0.6764], ["Tm", 0.319, 0.9178, 0.8018], ["Tm", 0.9692, 0.4721, 0.8081], ["O", 0.6907, 0.3701, 0.6688], ["O", 0.2441, 0.5752, 0.8334], ["O", 0.981, 0.4853, 0.6635], ["Tm", 0.4673, 0.6401, 0.9336], ["O", 0.0208, 0.9805, 0.6676], ["Tm", 0.6848, 0.9898, 0.9327], ["Be", 0.7126, 0.7891, 0.7523], ["O", 0.326, 0.6688, 0.9597], ["Be", 0.1065, 0.8264, 0.723], ["O", 0.7258, 0.2842, 0.7544], ["O", 0.7339, 0.3405, 0.8142], ["Be", 0.3606, 0.2879, 0.7393], ["O", 0.3139, 0.357, 0.7674], ["O", 0.3714, 0.9294, 0.8491], ["O", 0.4837, 0.4233, 0.8572], ["Be", 0.1353, 0.2718, 0.6975], ["O", 0.5507, 0.3834, 0.7831], ["O", 0.1695, 0.2276, 0.8467], ["Tm", 0.8785, 0.3058, 0.6978], ["O", 0.8806, 0.5071, 0.7122], ["O", 0.1719, 0.7331, 0.7148], ["O", 0.6774, 0.3455, 0.9562], ["Be", 0.4493, 0.4435, 0.7851], ["Be", 0.4415, 0.2067, 0.7891], ["O", 0.6995, 0.1739, 0.9088], ["O", 0.1813, 0.8514, 0.6651], ["Be", 0.4689, 0.4756, 0.8891], ["Tm", 0.6976, 0.5392, 0.9349], ["O", 0.8076, 0.8102, 0.784], ["Tm", 0.5199, 0.1169, 0.7389], ["O", 0.6229, 0.9989, 0.8504], ["O", 0.3074, 0.1357, 0.6653], ["O", 0.4806, 0.5153, 0.6674], ["Tm", 0.1553, 0.9927, 0.935], ["O", 0.8563, 0.1837, 0.9573], ["O", 0.1499, 0.1323, 0.9021], ["O", 0.6514, 0.6553, 0.7281], ["O", 0.0724, 0.0194, 0.7682], ["O", 0.1702, 0.9785, 0.7142], ["Be", 0.288, 0.746, 0.7372], ["Be", 0.6972, 0.456, 0.8008], ["Tm", 0.3367, 0.1958, 0.865], ["Tm", 0.4677, 0.3264, 0.6805], ["O", 0.8973, 0.0495, 0.8307], ["O", 0.0665, 0.5646, 0.7611], ["O", 0.8516, 0.6746, 0.9638], ["Tm", 0.1615, 0.4037, 0.8643], ["Be", 0.0411, 0.5677, 0.7249], ["O", 0.0365, 0.2793, 0.7857], ["Tm", 0.1698, 0.1867, 0.7987], ["O", 0.5194, 0.1165, 0.7876]]}, "structure_after_r2scan": {"lattice_angstrom": [[9.567, 5.524, 0.0], [-9.567, 5.524, 0.0], [0.0, 0.0, 44.788]], "sites_fractional": [["Ga", 0.9938, 0.4952, 0.6225], ["Ga", 0.1633, 0.832, 0.6243], ["Ga", 0.9991, 0.9974, 0.6267], ["Ga", 0.1594, 0.3306, 0.6268], ["Ga", 0.3249, 0.6655, 0.6267], ["Ga", 0.3237, 0.1558, 0.6245], ["Ga", 0.496, 0.5065, 0.6259], ["Ga", 0.6637, 0.8312, 0.6291], ["Ga", 0.4967, 0.9983, 0.629], ["Ga", 0.6697, 0.3342, 0.6273], ["Ga", 0.8336, 0.6643, 0.626], ["Ga", 0.8271, 0.1624, 0.6248], ["N", 0.1619, 0.6646, 0.6109], ["N", 0.3334, 0.9964, 0.6109], ["N", 0.162, 0.1665, 0.6119], ["N", 0.3264, 0.4995, 0.6124], ["N", 0.4968, 0.8294, 0.6138], ["N", 0.4958, 0.3329, 0.6148], ["N", 0.6665, 0.6676, 0.6127], ["N", 0.83, 0.9946, 0.6129], ["N", 0.6604, 0.1654, 0.6119], ["N", 0.8287, 0.4985, 0.6104], ["N", 0.997, 0.8314, 0.6111], ["N", 0.9946, 0.3277, 0.6107], ["Ga", 0.1668, 0.667, 0.5678], ["Ga", 0.3345, 0.9994, 0.5681], ["Ga", 0.1655, 0.1668, 0.5684], ["Ga", 0.3319, 0.5, 0.5687], ["Ga", 0.5, 0.8332, 0.5696], ["Ga", 0.5, 0.3334, 0.5694], ["Ga", 0.6673, 0.6678, 0.5689], ["Ga", 0.8328, 0.9986, 0.5691], ["Ga", 0.6652, 0.1664, 0.5687], ["Ga", 0.8322, 0.4999, 0.5677], ["Ga", 0.9995, 0.8331, 0.5681], ["Ga", 0.9994, 0.332, 0.5678], ["N", 0.0, 0.5, 0.5542], ["N", 0.1667, 0.8333, 0.5542], ["N", 0.0, 0.0, 0.5542], ["N", 0.1667, 0.3333, 0.5542], ["N", 0.3333, 0.6667, 0.5542], ["N", 0.3333, 0.1667, 0.5542], ["N", 0.5, 0.5, 0.5542], ["N", 0.6667, 0.8333, 0.5542], ["N", 0.5, 0.0, 0.5542], ["N", 0.6667, 0.3333, 0.5542], ["N", 0.8333, 0.6667, 0.5542], ["N", 0.8333, 0.1667, 0.5542], ["Ga", 0.0, 0.5, 0.5105], ["Ga", 0.1667, 0.8333, 0.5105], ["Ga", 0.0, 0.0, 0.5105], ["Ga", 0.1667, 0.3333, 0.5105], ["Ga", 0.3333, 0.6667, 0.5105], ["Ga", 0.3333, 0.1667, 0.5105], ["Ga", 0.5, 0.5, 0.5105], ["Ga", 0.6667, 0.8333, 0.5105], ["Ga", 0.5, 0.0, 0.5105], ["Ga", 0.6667, 0.3333, 0.5105], ["Ga", 0.8333, 0.6667, 0.5105], ["Ga", 0.8333, 0.1667, 0.5105], ["N", 0.1667, 0.6667, 0.4962], ["N", 0.3333, 1.0, 0.4962], ["N", 0.1667, 0.1667, 0.4962], ["N", 0.3333, 0.5, 0.4962], ["N", 0.5, 0.8333, 0.4962], ["N", 0.5, 0.3333, 0.4962], ["N", 0.6667, 0.6667, 0.4962], ["N", 0.8333, 1.0, 0.4962], ["N", 0.6667, 0.1667, 0.4962], ["N", 0.8333, 0.5, 0.4962], ["N", 0.0, 0.8333, 0.4962], ["N", 1.0, 0.3333, 0.4962], ["Ga", 0.1667, 0.6667, 0.4525], ["Ga", 0.3333, 1.0, 0.4525], ["Ga", 0.1667, 0.1667, 0.4525], ["Ga", 0.3333, 0.5, 0.4525], ["Ga", 0.5, 0.8333, 0.4525], ["Ga", 0.5, 0.3333, 0.4525], ["Ga", 0.6667, 0.6667, 0.4525], ["Ga", 0.8333, 1.0, 0.4525], ["Ga", 0.6667, 0.1667, 0.4525], ["Ga", 0.8333, 0.5, 0.4525], ["Ga", 0.0, 0.8333, 0.4525], ["Ga", 1.0, 0.3333, 0.4525], ["N", 0.0, 0.5, 0.4382], ["N", 0.1667, 0.8333, 0.4382], ["N", 0.0, 0.0, 0.4382], ["N", 0.1667, 0.3333, 0.4382], ["N", 0.3333, 0.6667, 0.4382], ["N", 0.3333, 0.1667, 0.4382], ["N", 0.5, 0.5, 0.4382], ["N", 0.6667, 0.8333, 0.4382], ["N", 0.5, 0.0, 0.4382], ["N", 0.6667, 0.3333, 0.4382], ["N", 0.8333, 0.6667, 0.4382], ["N", 0.8333, 0.1667, 0.4382], ["Ga", 0.0, 0.5, 0.3945], ["Ga", 0.1667, 0.8333, 0.3945], ["Ga", 0.0, 0.0, 0.3945], ["Ga", 0.1667, 0.3333, 0.3945], ["Ga", 0.3333, 0.6667, 0.3945], ["Ga", 0.3333, 0.1667, 0.3945], ["Ga", 0.5, 0.5, 0.3945], ["Ga", 0.6667, 0.8333, 0.3945], ["Ga", 0.5, 0.0, 0.3945], ["Ga", 0.6667, 0.3333, 0.3945], ["Ga", 0.8333, 0.6667, 0.3945], ["Ga", 0.8333, 0.1667, 0.3945], ["N", 0.1667, 0.6667, 0.3802], ["N", 0.3333, 1.0, 0.3802], ["N", 0.1667, 0.1667, 0.3802], ["N", 0.3333, 0.5, 0.3802], ["N", 0.5, 0.8333, 0.3802], ["N", 0.5, 0.3333, 0.3802], ["N", 0.6667, 0.6667, 0.3802], ["N", 0.8333, 1.0, 0.3802], ["N", 0.6667, 0.1667, 0.3802], ["N", 0.8333, 0.5, 0.3802], ["N", 0.0, 0.8333, 0.3802], ["N", 1.0, 0.3333, 0.3802], ["H", 0.3333, 1.0, 0.3574], ["H", 0.1667, 0.1667, 0.3574], ["H", 0.3333, 0.5, 0.3574], ["H", 0.5, 0.8333, 0.3574], ["H", 0.6667, 0.6667, 0.3574], ["H", 0.6667, 0.1667, 0.3574], ["H", 0.8333, 0.5, 0.3574], ["H", 0.0, 0.8333, 0.3574], ["H", 1.0, 0.3333, 0.3574], ["Ga", 0.0063, 0.5108, 0.9987], ["Ga", 0.1718, 0.8376, 0.0045], ["Ga", 0.0024, 0.004, 0.0004], ["Ga", 0.1821, 0.3387, 0.9974], ["Ga", 0.3346, 0.6697, 0.0009], ["Ga", 0.3384, 0.1691, 0.0003], ["Ga", 0.5053, 0.5016, 0.0016], ["Ga", 0.6667, 0.8303, 0.9993], ["Ga", 0.5042, 0.0029, 0.9982], ["Ga", 0.6719, 0.3376, 0.9989], ["Ga", 0.8384, 0.6707, 0.0044], ["Ga", 0.8418, 0.1719, 0.9992], ["N", 0.1699, 0.6687, 0.0159], ["N", 0.3418, 0.0057, 0.0147], ["N", 0.1724, 0.1707, 0.0144], ["N", 0.3395, 0.5045, 0.0144], ["N", 0.5029, 0.8374, 0.014], ["N", 0.5053, 0.3346, 0.0145], ["N", 0.6689, 0.6683, 0.0155], ["N", 0.8333, 0.0011, 0.0137], ["N", 0.6723, 0.17, 0.0127], ["N", 0.8366, 0.4994, 0.0153], ["N", 0.0051, 0.8408, 0.0163], ["N", 0.0115, 0.3413, 0.0116], ["Ga", 0.1666, 0.6658, 0.0587], ["Ga", 0.3357, 0.0017, 0.0582], ["Ga", 0.1675, 0.1676, 0.0577], ["Ga", 0.3334, 0.5, 0.0578], ["Ga", 0.5005, 0.8344, 0.0575], ["Ga", 0.501, 0.3333, 0.0579], ["Ga", 0.6663, 0.6671, 0.0586], ["Ga", 0.8329, 0.9999, 0.0575], ["Ga", 0.6672, 0.167, 0.057], ["Ga", 0.8336, 0.4987, 0.0583], ["Ga", 0.0006, 0.8351, 0.0591], ["Ga", 0.0024, 0.335, 0.0566], ["N", 0.0, 0.5, 0.0723], ["N", 0.1667, 0.8333, 0.0723], ["N", 0.0, 0.0, 0.0723], ["N", 0.1667, 0.3333, 0.0723], ["N", 0.3333, 0.6667, 0.0723], ["N", 0.3333, 0.1667, 0.0723], ["N", 0.5, 0.5, 0.0723], ["N", 0.6667, 0.8333, 0.0723], ["N", 0.5, 0.0, 0.0723], ["N", 0.6667, 0.3333, 0.0723], ["N", 0.8333, 0.6667, 0.0723], ["N", 0.8333, 0.1667, 0.0723], ["Ga", 0.0, 0.5, 0.116], ["Ga", 0.1667, 0.8333, 0.116], ["Ga", 0.0, 0.0, 0.116], ["Ga", 0.1667, 0.3333, 0.116], ["Ga", 0.3333, 0.6667, 0.116], ["Ga", 0.3333, 0.1667, 0.116], ["Ga", 0.5, 0.5, 0.116], ["Ga", 0.6667, 0.8333, 0.116], ["Ga", 0.5, 0.0, 0.116], ["Ga", 0.6667, 0.3333, 0.116], ["Ga", 0.8333, 0.6667, 0.116], ["Ga", 0.8333, 0.1667, 0.116], ["N", 0.1667, 0.6667, 0.1303], ["N", 0.3333, 1.0, 0.1303], ["N", 0.1667, 0.1667, 0.1303], ["N", 0.3333, 0.5, 0.1303], ["N", 0.5, 0.8333, 0.1303], ["N", 0.5, 0.3333, 0.1303], ["N", 0.6667, 0.6667, 0.1303], ["N", 0.8333, 1.0, 0.1303], ["N", 0.6667, 0.1667, 0.1303], ["N", 0.8333, 0.5, 0.1303], ["N", 0.0, 0.8333, 0.1303], ["N", 1.0, 0.3333, 0.1303], ["Ga", 0.1667, 0.6667, 0.174], ["Ga", 0.3333, 1.0, 0.174], ["Ga", 0.1667, 0.1667, 0.174], ["Ga", 0.3333, 0.5, 0.174], ["Ga", 0.5, 0.8333, 0.174], ["Ga", 0.5, 0.3333, 0.174], ["Ga", 0.6667, 0.6667, 0.174], ["Ga", 0.8333, 1.0, 0.174], ["Ga", 0.6667, 0.1667, 0.174], ["Ga", 0.8333, 0.5, 0.174], ["Ga", 0.0, 0.8333, 0.174], ["Ga", 1.0, 0.3333, 0.174], ["N", 0.0, 0.5, 0.1883], ["N", 0.1667, 0.8333, 0.1883], ["N", 0.0, 0.0, 0.1883], ["N", 0.1667, 0.3333, 0.1883], ["N", 0.3333, 0.6667, 0.1883], ["N", 0.3333, 0.1667, 0.1883], ["N", 0.5, 0.5, 0.1883], ["N", 0.6667, 0.8333, 0.1883], ["N", 0.5, 0.0, 0.1883], ["N", 0.6667, 0.3333, 0.1883], ["N", 0.8333, 0.6667, 0.1883], ["N", 0.8333, 0.1667, 0.1883], ["Ga", 0.0, 0.5, 0.232], ["Ga", 0.1667, 0.8333, 0.232], ["Ga", 0.0, 0.0, 0.232], ["Ga", 0.1667, 0.3333, 0.232], ["Ga", 0.3333, 0.6667, 0.232], ["Ga", 0.3333, 0.1667, 0.232], ["Ga", 0.5, 0.5, 0.232], ["Ga", 0.6667, 0.8333, 0.232], ["Ga", 0.5, 0.0, 0.232], ["Ga", 0.6667, 0.3333, 0.232], ["Ga", 0.8333, 0.6667, 0.232], ["Ga", 0.8333, 0.1667, 0.232], ["N", 0.1667, 0.6667, 0.2462], ["N", 0.3333, 1.0, 0.2462], ["N", 0.1667, 0.1667, 0.2462], ["N", 0.3333, 0.5, 0.2462], ["N", 0.5, 0.8333, 0.2462], ["N", 0.5, 0.3333, 0.2462], ["N", 0.6667, 0.6667, 0.2462], ["N", 0.8333, 1.0, 0.2462], ["N", 0.6667, 0.1667, 0.2462], ["N", 0.8333, 0.5, 0.2462], ["N", 0.0, 0.8333, 0.2462], ["N", 1.0, 0.3333, 0.2462], ["H", 0.3333, 1.0, 0.269], ["H", 0.1667, 0.1667, 0.269], ["H", 0.3333, 0.5, 0.269], ["H", 0.5, 0.8333, 0.269], ["H", 0.6667, 0.6667, 0.269], ["H", 0.6667, 0.1667, 0.269], ["H", 0.8333, 0.5, 0.269], ["H", 0.0, 0.8333, 0.269], ["H", 1.0, 0.3333, 0.269], ["O", 0.6919, 0.0936, 0.7153], ["O", 0.2775, 0.6519, 0.6688], ["O", 0.8068, 0.4854, 0.9007], ["O", 0.6261, 0.8665, 0.7612], ["Tm", 0.4158, 0.7587, 0.864], ["O", 0.3629, 0.6579, 0.7402], ["Be", 0.367, 0.6248, 0.8108], ["O", 0.3346, 0.1383, 0.7557], ["O", 0.0009, 0.5487, 0.958], ["O", 0.4936, 0.822, 0.9091], ["O", 0.619, 0.6172, 0.9], ["Tm", 0.9917, 0.0029, 0.8677], ["O", 0.5117, 0.9905, 0.6694], ["O", 0.8505, 0.9142, 0.734], ["O", 0.971, 0.7541, 0.7431], ["O", 0.3796, 0.8845, 0.7537], ["O", 0.1317, 0.9155, 0.8628], ["Tm", 0.6902, 0.4147, 0.858], ["Tm", 0.3135, 0.8184, 0.9322], ["Tm", 0.8916, 0.7289, 0.8168], ["O", 0.4322, 0.7831, 0.8019], ["Be", 0.8488, 0.5158, 0.677], ["O", 0.9521, 0.3029, 0.8376], ["O", 0.1354, 0.3492, 0.6675], ["O", 0.2822, 0.311, 0.712], ["O", 0.0109, 0.7778, 0.9217], ["O", 0.8495, 0.7743, 0.8641], ["O", 0.2207, 0.7429, 0.8875], ["O", 0.8522, 0.0339, 0.8985], ["Tm", 0.0029, 0.6945, 0.8807], ["Be", 0.1726, 0.99, 0.6781], ["O", 0.1004, 0.4767, 0.7101], ["Be", 0.5199, 0.0535, 0.854], ["O", 0.0005, 0.3323, 0.8999], ["Tm", 0.8287, 0.0879, 0.7497], ["Be", 0.934, 0.8741, 0.7584], ["O", 0.7619, 0.1165, 0.7952], ["Be", 0.2615, 0.9024, 0.8752], ["Tm", 0.5143, 0.1798, 0.9252], ["O", 0.8406, 0.5575, 0.7828], ["Be", 0.3721, 0.3291, 0.9461], ["Be", 0.2206, 0.7524, 0.6808], ["O", 0.6845, 0.5542, 0.8248], ["O", 0.521, 0.3184, 0.7247], ["Be", 0.9134, 0.1842, 0.8115], ["O", 0.2275, 0.3383, 0.9563], ["Tm", 0.0399, 0.199, 0.9312], ["O", 0.6428, 0.8061, 0.9586], ["Be", 0.6858, 0.2119, 0.7901], ["O", 0.0089, 0.2257, 0.7207], ["Tm", 0.4952, 0.6605, 0.6996], ["O", 0.3492, 0.1769, 0.9584], ["Be", 0.1839, 0.0418, 0.7449], ["O", 0.6665, 0.8156, 0.6715], ["Tm", 0.6785, 0.8962, 0.8112], ["O", 0.8469, 0.6527, 0.6673], ["Be", 0.545, 0.5576, 0.8333], ["Tm", 0.1643, 0.4163, 0.7496], ["O", 0.0139, 0.0292, 0.9599], ["O", 0.0932, 0.7672, 0.7963], ["Tm", 0.8053, 0.1628, 0.8707], ["O", 0.5916, 0.7183, 0.8482], ["Be", 0.6584, 0.0511, 0.6816], ["O", 0.8001, 0.1454, 0.6649], ["Be", 0.6925, 0.7143, 0.8724], ["O", 0.4508, 0.5494, 0.8054], ["Tm", 0.8676, 0.3667, 0.9311], ["Be", 0.4641, 0.8009, 0.7651], ["O", 0.5432, 0.1944, 0.8669], ["O", 0.504, 0.4857, 0.9599], ["O", 0.3282, 0.005, 0.9053], ["Tm", 0.848, 0.8226, 0.6922], ["Tm", 0.7201, 0.4844, 0.7418], ["O", 0.326, 0.1394, 0.8154], ["Be", 0.0038, 0.7022, 0.9522], ["O", 0.1658, 0.8317, 0.9638], ["O", 0.4453, 0.3396, 0.9121], ["O", 0.3503, 0.5236, 0.8917], ["O", 0.9215, 0.5657, 0.8423], ["Be", 0.0053, 0.6702, 0.7692], ["O", 0.5023, 0.0038, 0.9558], ["Be", 0.1353, 0.4949, 0.6763], ["Tm", 0.3152, 0.9178, 0.8013], ["Tm", 0.96, 0.4629, 0.8074], ["O", 0.6913, 0.3682, 0.6687], ["O", 0.2481, 0.5748, 0.8337], ["O", 0.9826, 0.485, 0.6634], ["Tm", 0.4604, 0.6322, 0.9334], ["O", 0.0205, 0.9793, 0.6671], ["Tm", 0.6828, 0.9853, 0.9323], ["Be", 0.7112, 0.7892, 0.752], ["O", 0.3247, 0.6684, 0.96], ["Be", 0.1, 0.8191, 0.7228], ["O", 0.73, 0.2817, 0.7555], ["O", 0.7281, 0.3358, 0.8151], ["Be", 0.3597, 0.2842, 0.7397], ["O", 0.3084, 0.3492, 0.7681], ["O", 0.3698, 0.9302, 0.8487], ["O", 0.4802, 0.419, 0.857], ["Be", 0.1386, 0.2726, 0.6976], ["O", 0.5461, 0.3778, 0.7833], ["O", 0.1686, 0.2247, 0.8472], ["Tm", 0.8794, 0.3042, 0.6979], ["O", 0.8804, 0.5034, 0.712], ["O", 0.1705, 0.7305, 0.7149], ["O", 0.6777, 0.3468, 0.9565], ["Be", 0.4448, 0.4377, 0.7854], ["Be", 0.4387, 0.2038, 0.7892], ["O", 0.6987, 0.174, 0.9099], ["O", 0.1802, 0.8486, 0.6651], ["Be", 0.466, 0.4707, 0.889], ["Tm", 0.7019, 0.5435, 0.935], ["O", 0.8016, 0.8021, 0.7832], ["Tm", 0.5251, 0.1189, 0.7394], ["O", 0.6196, 0.9923, 0.8508], ["O", 0.3058, 0.1328, 0.6655], ["O", 0.4813, 0.5144, 0.6673], ["Tm", 0.1531, 0.9896, 0.9348], ["O", 0.8561, 0.1822, 0.9574], ["O", 0.1455, 0.1283, 0.902], ["O", 0.6521, 0.6546, 0.7277], ["O", 0.0702, 0.0094, 0.7684], ["O", 0.1593, 0.9701, 0.7141], ["Be", 0.2893, 0.7465, 0.7369], ["Be", 0.6918, 0.4503, 0.801], ["Tm", 0.3336, 0.1894, 0.8652], ["Tm", 0.4665, 0.3247, 0.6811], ["O", 0.9082, 0.0429, 0.8266], ["O", 0.062, 0.5585, 0.7608], ["O", 0.8555, 0.6765, 0.9645], ["Tm", 0.1617, 0.4023, 0.8642], ["Be", 0.0416, 0.5649, 0.7248], ["O", 0.0271, 0.2703, 0.7842], ["Tm", 0.1583, 0.1762, 0.7995], ["O", 0.5168, 0.1144, 0.7878]]}, "definitions": "The barrier for holes is the channel's valence edge less the insulator's, and that for electrons is the insulator's conduction edge less the channel's. By our own rule, the glass's valence edge passes over one filled level for every 20 anions, which in oxides usually puts it 0.2 to 0.7 eV under the highest, and with nitrogen can put it further. Its conduction edge passes over up to as many empty levels that are spread over fewer than ten atoms.", "run_times": ["r²SCAN and HSE06 on the channel's crystal in our DFT code (4 atoms): 11 s on 16 vCPUs (Intel Xeon).", "melt, quench and vibrations of the glass with PET-MAD, 6 runs (117 atoms): 2,082 to 2,470 s each on 4 vCPUs (AMD EPYC).", "r²SCAN relaxation of the glass in our DFT code, 6 runs (117 atoms): 96 to 357 s each on 16 vCPUs (AMD EPYC, Intel Xeon).", "levels of the glass in our DFT code, once with HSE06 and twice with dielectric-dependent PBE0, 6 runs (117 atoms): 217 to 625 s each on 16 vCPUs (AMD EPYC, Intel Xeon).", "melt and quench of the insulator on the channel with PET-MAD, 10 runs (303 atoms): 866 to 1,833 s each on 16 vCPUs (AMD EPYC, Intel Xeon).", "r²SCAN relaxation of the stack in our DFT code, 10 runs (393 atoms): 395 to 1,281 s each on 16 vCPUs (AMD EPYC, Intel Xeon)."]}